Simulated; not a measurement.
{"formula": "AgGaGeSe4", "space_group": "I-4", "property": "band gap under pressure", "method": {"name": "r²SCAN+rVV10, from cells of slightly less and more volume with the shape and atoms relaxed, at 0 K", "program": "dft", "known_error": "In our tests of r²SCAN on nine mostly stiff crystals without moments, the gap's dE/d ln V was on average 1.0 eV from the measured one and its dE/dP 7 meV per GPa, though a soft crystal's error per GPa can be many times that."}, "notes": ["The remaining notes are on the crystal's structure and ground state.", "r²SCAN+rVV10 puts Cu's and Ag's filled d levels too high, so such a compound's gap is typically 0.6 to 1.1 eV too narrow, and can close."], "caution": "Some of these results are doubtful; see the notes after them.", "values": {"gap_slope_with_pressure_meV_per_GPa": null, "gap_slope_with_log_volume_eV": null, "least_direct_gap_slope_with_log_volume_eV": -0.69, "hydrostatic_bulk_modulus_GPa": 39.2}, "structure": {"cell": {"a": 5.765, "c": 10.458}, "sites": [["Ag", "2a", 0, 0, 0], ["Ga", "2c", 0, 0.5, 0.25], ["Ge", "2b", 0, 0, 0.5], ["Se", "8g", 0.2207, 0.2409, 0.6383]], "relaxed_in": "r²SCAN+rVV10", "starting_structure": "a calculated one, made by putting other elements into a structure from the Materials Project or the Crystallography Open Database and relaxing it with the learned potential PET-OMat"}, "ground_state": {"method": "r²SCAN+rVV10", "program": "dft", "energy_above_hull_meV_per_atom": 0, "band_gap_eV": 1.66, "magnetic_order": "none"}, "notes_on_the_results": {"notes": ["With 2% less and more volume (steps of 0.02 in ln V), and the shape and atoms relaxed, the pressure changes by +0.82 and −0.74 GPa, which is a bulk modulus of 39.2 GPa. Each 1% of volume changes a by 0.42% and c by 0.16%.", "The r²SCAN+rVV10 gap changes by +15 meV when squeezed and by −65 meV when stretched. Those make no single slope, as the top of the valence bands moves to another k-point when squeezed. The squeezed side alone gives a dE/d ln V of −0.75 eV and the stretched side −3.27, and neither counts as a result.", "The least direct gap changes by +12 meV when squeezed and by −15 meV when stretched, so its dE/d ln V is −0.69 eV and its dE/dP is 17.6 meV per GPa.", "A slope of under 1 eV in the volume is within the method's error, so even its sign is unsure."]}, "run_times": {"this_property": ["r²SCAN+rVV10 relaxation in a fixed cell, 5 runs (7 atoms, 245 k-points): from 7 s (1 step) to 20 s (3 steps) on 16 vCPUs (AMD EPYC), summing to 70 s.", "r²SCAN+rVV10 single point with band energies, 3 runs (7 atoms, 4×4×4 k-mesh): from 16 s (bands at 45 k-points) to 17 s (bands at 46 k-points) on 4 vCPUs (AMD EPYC), summing to 50 s.", "Together these used 22 vCPU-minutes."]}}